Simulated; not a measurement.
{"formula": "Ti4O7", "space_group": "P-1", "property": "relaxed structure and ground state", "method": {"name": "LAK", "program": "VASP 6.6.1", "in_general": "The crystal is relaxed with density functional theory in VASP, a plane-wave PAW code, using LAK, a meta-GGA functional, with spin. DFT starts from a learned potential's guess (PET-MAD or PET-OMat) where that lies near the starting structure, and from the starting structure too where the guess goes far. A few collinear magnetic orders are tried wherever a moment survives, and the relaxation keeps the starting symmetry unless such an order lowers it. All this is at 0 K, for perfectly ordered crystals, without zero-point energy, spin–orbit coupling, a Hubbard U or long-range dispersion forces. VASP gives the energies, forces and stresses, and our own optimiser moves the atoms and the cell, with the stress corrected for the finite cutoff.", "caveats": ["The ground state's runs didn't search the filling of the open d or f shell, so a state of lower energy, perhaps with a gap, may have been missed."]}, "structure": {"cell": {"a": 5.647, "b": 6.981, "c": 7.162, "alpha": 64.14, "beta": 71.09, "gamma": 74.87}, "sites": [["Ti", "2i", 0.1778, 0.1044, 0.2574], ["Ti", "2i", 0.198, 0.099, 0.759], ["Ti", "2i", 0.2719, 0.6282, 0.5923], ["Ti", "2i", 0.2896, 0.6292, 0.091], ["O", "2i", 0.0276, 0.1682, 0.5239], ["O", "2i", 0.086, 0.3829, 0.7611], ["O", "2i", 0.1745, 0.7794, 0.8003], ["O", "2i", 0.2052, 0.9465, 0.065], ["O", "2i", 0.3544, 0.3367, 0.0859], ["O", "2i", 0.3983, 0.5311, 0.3462], ["O", "2i", 0.4625, 0.8951, 0.3693]], "relaxed_in": "LAK", "starting_structure": "a measured one from the Crystallography Open Database", "before_relaxation": {"space_group": "P-1", "cell": {"a": 5.594, "b": 6.913, "c": 7.13, "alpha": 64.09, "beta": 70.98, "gamma": 75.32}, "sites": [["Ti", "2i", 0.1813, 0.0987, 0.2582], ["Ti", "2i", 0.1875, 0.1005, 0.7573], ["Ti", "2i", 0.2826, 0.6281, 0.5915], ["Ti", "2i", 0.2828, 0.6319, 0.0892], ["O", "2i", 0.0271, 0.1692, 0.5218], ["O", "2i", 0.0862, 0.3862, 0.7631], ["O", "2i", 0.1762, 0.7792, 0.8001], ["O", "2i", 0.2091, 0.9468, 0.0622], ["O", "2i", 0.3536, 0.3404, 0.083], ["O", "2i", 0.3915, 0.5318, 0.3456], ["O", "2i", 0.4602, 0.8956, 0.373]]}}, "values": {"volume_Å3_per_atom": 10.82, "density_g_per_cm3": 4.23, "formation_energy_eV_per_atom": -3.287, "band_gap_eV": 0.0, "magnetic_order": "ferromagnetic", "net_spin_moment_μB_per_formula_unit": 2.0, "largest_atomic_spin_moment_μB": 0.4}, "measured": ["Measured at an unlisted temperature: a = 5.594 Å, b = 6.913 Å, c = 7.130 Å, α = 64.09°, β = 70.98° and γ = 75.32° (Hodeau and Marezio, Journal of Solid State Chemistry, 1979; COD 1008049). The relaxed volume is 2.4% larger. In the measured cell, the relaxed fractional coordinates put every atom within 0.07 Å of its measured place."], "notes_on_the_results": {"notes": ["Relaxed Ti₄O₇: space group P-1, 22 atoms in the primitive cell, 10.82 Å³ per atom, 4.23 g/cm³", "Neighbours: Ti1, Ti2, Ti3 and Ti4 have 6 O at 1.84 to 2.25 Å [TiO₆ octahedron, uneven bonds, angles 75 to 106°]. O1, O3 and O4 have 4 Ti at 1.98 to 2.25 Å. O2, O5 and O6 have 3 Ti at 1.86 to 2.05 Å. O7 has 3 Ti (1 at 1.84, 1 at 1.99 and 1 at 2.13 Å). The shortest Ti–Ti distance is 2.90 Å.", "Formation energy: −3.287 eV per atom, from ω-Ti (space group P6/mmm, ferrimagnetic in LAK, unlike the real metal; LAK puts this form 16 meV per atom lower than hcp Ti) and O₂ molecules.", "Magnetism: undecided, since the lowest states are too close to rank with confidence. One has opposed spins and no net moment, and the results here are for another, which is ferromagnetic, with a net moment of 2.00 μB per formula unit (μ₀M = 0.196 T). The moments within atomic spheres, whose radii are about 0.4 of each atom's shortest bond and so grow with it, are Ti1 0.37, Ti2 0.23, Ti3 0.40, Ti4 0.39 μB.", "This is the lowest state found from 27 collinear starts. On the structure relaxed from parallel spins, rougher runs with fewer k-points give the states these energies in meV per Ti, by the share of pairs that are opposed: none of Ti4–Ti4 at 2.91 Å, none of Ti3–Ti3 at 3.01 Å, all of Ti1–Ti3 at 3.18 Å, none of Ti3–Ti4 at 3.56 Å, none of Ti1–Ti4 at 3.58 Å and none of Ti3–Ti4 at 3.64 Å (0.4 μB on only 3/4 of the Ti), −0.4; parallel, 0; none of Ti4–Ti4 at 2.91 Å, all of Ti3–Ti3 at 3.01 Å, none of Ti1–Ti3 at 3.18 Å, all of Ti3–Ti4 at 3.56 Å, none of Ti1–Ti4 at 3.58 Å and none of Ti3–Ti4 at 3.64 Å (0.3 μB on only 3/4 of the Ti), +5.2; all of Ti4–Ti4 at 2.91 Å, all of Ti3–Ti3 at 3.01 Å, all of Ti1–Ti3 at 3.18 Å, all of Ti3–Ti4 at 3.56 Å, all of Ti1–Ti4 at 3.58 Å and none of Ti3–Ti4 at 3.64 Å (0.3 μB on only 3/4 of the Ti), +12.8. The differences below zero are too small for those runs to tell, and weren't followed up. The gap depends on the order: in LAK and on the same k-points, the other state, with opposed spins and no net moment, has a gap of 0.49 eV. The list leaves out further states, from +6.4 up.", "Band gap (LAK): none, as the valence and conduction bands overlap, by at least 0.10 eV. The density of states at the Fermi level, averaged over about 0.1 eV, is 0.27 per eV per atom. Its spin polarisation is 97%, in favour of the majority spin. It is a half-metal: the minority spin has a gap of 3.66 eV, with the Fermi level 3.57 eV above the gap's lower edge."]}, "run_times": {"this_calculation": ["The learned potential PET-MAD, first guess at the structure, which DFT may not use (22 atoms): 12 s on 4 vCPUs (AMD EPYC).", "VASP, LAK single point (22 atoms, 24 k-points, spin-polarised, light settings): 5.3 min on 4 vCPUs (AMD EPYC).", "VASP, LAK single point, 28 runs (light settings): from 4.2 min (22 atoms, 60 k-points) to 4.2 h (44 atoms, 30 k-points, spin-polarised) on 16 vCPUs, summing to 16 h.", "VASP, LAK single point, 4 runs (spin-polarised): from 16 min (22 atoms, 240 k-points) to 78 min (44 atoms, 120 k-points) on 32 vCPUs, summing to 2.5 h.", "The learned potential PET-OMat, finite-difference Hessian to precondition DFT's relaxation, 5 runs: from 12 s (22 atoms) to 19 s (44 atoms) on 4 vCPUs (AMD EPYC), summing to 77 s.", "VASP, LAK relaxation, 4 runs (spin-polarised): from 35 min (22 atoms, 210 k-points, 3 steps) to 1.9 h (44 atoms, 48 k-points, 7 steps) on 32 vCPUs, summing to 4.7 h.", "VASP, LAK relaxation (22 atoms, 36 k-points, spin-polarised, 9 steps): 39 min on 16 vCPUs (Intel Xeon).", "VASP, LAK single point with band energies (22 atoms, 240 k-points, bands at 497 k-points, spin-polarised): 2.0 h on 32 vCPUs (AMD EPYC).", "Together these used 557 vCPU-hours."]}}